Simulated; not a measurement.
{"formula": "Ag2CdSnS4", "space_group": "Pm", "property": "Seebeck coefficient against doping and temperature", "of": {"carriers": "electrons"}, "method": {"name": "Boltzmann equation at a constant relaxation time, on HSE06's bands with spin–orbit coupling", "program": "The DFT code and BoltzTraP2 26.3.1", "known_error": "In our tests on five undoped semimetals at 300 K, it had the wrong sign in two, and missed the measured coefficients by 8 to 79 μV/K, while it gave another, Fe₂VAl, a false gap of about 1 eV. In later tests with the DFT code on ScAs and WSi₂, whose bands overlap by over 1 eV, it had the right signs, and missed their small coefficients by up to 7 μV/K. In our tests on 16 doped crystals with gaps under 1 eV in r²SCAN, it missed 66 measured coefficients by 20 μV/K in the median, and nine in ten by under 70. Our tests had bands that were fitted to HSE06's levels at fewer k-points."}, "notes": ["The undoped values hang on the gap, and the coefficient above all on the assumption that electrons and holes have the same relaxation time. At 300 K they hold only for a perfect crystal, since a real one's defects can outnumber so few carriers.", "Each mass is that of one parabolic band with as many electrons and the same conductivity or Seebeck coefficient. Those are of the electrons alone, and count the undoped crystal's own among them.", "The values without an axis are for grains of all orientations side by side. In so low a symmetry the axes are the conductivity's principal ones, which are found anew at each doping and temperature.", "While one sign of carrier conducts, the coefficient depends on how the relaxation time changes with energy, and not on its length. The second set of values has scattering in proportion to the density of states, which in doped crystals missed measurements by more, nearly always falling short, and sometimes had the wrong sign.", "Doping only moves the Fermi level in the static crystal's bands, which is crude at 10²¹ per cm³. Phonon drag and polarons are left out, and whether the crystal can be so doped or so heated isn't calculated.", "The remaining notes are on the crystal's structure and ground state.", "r²SCAN+rVV10 puts Cu's and Ag's filled d levels too high, so such a compound's gap is typically 0.6 to 1.1 eV too narrow, and can close."], "caution": "Some of these results are doubtful; see the notes after them.", "values": {"net_doping_per_cm3": [1e+18, 1e+19, 1e+20, 1e+21], "seebeck_coefficient_microvolt_per_K": {"300 K": [-262, -104, -35, null], "600 K": [-324, -181, -72, null], "900 K": [-199, -222, -111, null]}, "seebeck_coefficient_with_scattering_by_density_of_states_microvolt_per_K": {"300 K": [-206, -56, -2, null], "600 K": [-282, -114, -8, null], "900 K": [-232, -155, -24, null]}, "seebeck_coefficient_by_axis_microvolt_per_K": {"best conducting": {"300 K": [-264, -107, -41, null], "600 K": [-316, -189, -85, null], "900 K": [-177, -232, -131, null]}, "second": {"300 K": [-259, -100, -30, null], "600 K": [-328, -173, -63, null], "900 K": [-217, -212, -96, null]}, "third": {"300 K": [-261, -102, -27, null], "600 K": [-334, -177, -52, null], "900 K": [-224, -214, -76, null]}}, "conductivity_over_relaxation_time_1e18_per_ohm_m_s": {"300 K": [0.16, 1.4, 8.7, null], "600 K": [0.15, 1.2, 8.4, null], "900 K": [0.48, 1.2, 7.8, null]}, "conductivity_over_relaxation_time_by_axis_1e18_per_ohm_m_s": {"best conducting": {"300 K": [0.2, 1.8, 13, null], "600 K": [0.21, 1.6, 13, null], "900 K": [0.7, 1.7, 12, null]}, "second": {"300 K": [0.15, 1.3, 7.1, null], "600 K": [0.14, 1.1, 6.8, null], "900 K": [0.41, 1.0, 6.2, null]}, "third": {"300 K": [0.12, 1.1, 5.9, null], "600 K": [0.12, 0.93, 5.5, null], "900 K": [0.34, 0.85, 4.9, null]}}, "undoped_seebeck_coefficient_microvolt_per_K": {"300 K": -439, "600 K": -242, "900 K": -176}, "undoped_seebeck_coefficient_with_scattering_by_density_of_states_microvolt_per_K": {"300 K": -713, "600 K": -361, "900 K": -242}, "undoped_seebeck_coefficient_by_axis_microvolt_per_K": {"best conducting": {"300 K": -241, "600 K": -164, "900 K": -146}, "second": {"300 K": -615, "600 K": -308, "900 K": -201}, "third": {"300 K": -650, "600 K": -325, "900 K": -210}}, "undoped_conductivity_over_relaxation_time_1e18_per_ohm_m_s": {"300 K": 0.00039, "600 K": 0.064, "900 K": 0.44}, "undoped_conductivity_over_relaxation_time_by_axis_1e18_per_ohm_m_s": {"best conducting": {"300 K": 0.00057, "600 K": 0.092, "900 K": 0.65}, "second": {"300 K": 0.00033, "600 K": 0.055, "900 K": 0.36}, "third": {"300 K": 0.00026, "600 K": 0.044, "900 K": 0.3}}, "undoped_carriers_of_each_sign_per_cm3": {"300 K": 2000000000000000.0, "600 K": 3.9e+17, "900 K": 3.3e+18}, "fermi_level_above_the_conduction_band_bottom_eV": {"300 K": [-0.01, 0.09, 0.33, null], "600 K": [-0.08, 0.06, 0.31, null], "900 K": [-0.08, 0.01, 0.28, null]}, "conductivity_mass_in_electron_masses": {"300 K": [0.18, 0.2, 0.32, null], "600 K": [0.21, 0.23, 0.34, null], "900 K": [0.25, 0.26, 0.36, null]}, "seebeck_mass_in_electron_masses": {"300 K": [0.16, 0.17, 0.25, null], "600 K": [0.18, 0.19, 0.27, null], "900 K": [0.21, 0.21, 0.29, null]}, "highest_power_factor_over_relaxation_time_1e10_W_per_m_K2_s": {"300 K": 1.5, "600 K": 5.9, "900 K": 12}, "doping_at_that_power_factor_per_cm3": {"300 K": 6e+18, "600 K": 3e+20, "900 K": 3e+20}, "seebeck_coefficient_at_that_power_factor_microvolt_per_K": {"300 K": -132, "600 K": -57, "900 K": -81}, "with_a_coefficient_of_at_least_100_microvolt_per_K": {"highest_power_factor_over_relaxation_time_1e10_W_per_m_K2_s": {"600 K": 4.4, "900 K": 10}, "doping_at_that_power_factor_per_cm3": {"600 K": 3e+19, "900 K": 1e+20}, "seebeck_coefficient_at_that_power_factor_microvolt_per_K": {"600 K": -121, "900 K": -101}}, "gap_of_these_bands_eV": 0.42}, "structure": {"cell": {"a": 6.756, "b": 3.995, "c": 7.219, "beta": 90.7}, "sites": [["Ag", "1a", 0, 0, 0], ["Ag", "1a", 0.491, 0, 0.6425], ["Cd", "1b", 0.031, 0.5, 0.5037], ["Sn", "1b", 0.5033, 0.5, 0.1746], ["S", "1a", 0.1285, 0, 0.6801], ["S", "1a", 0.626, 0, -0.0035], ["S", "1b", 0.1512, 0.5, 0.17], ["S", "1b", 0.6471, 0.5, 0.4773]], "relaxed_in": "r²SCAN+rVV10", "starting_structure": "a calculated one from the Materials Project"}, "ground_state": {"method": "r²SCAN+rVV10", "program": "dft", "energy_above_hull_meV_per_atom": 74, "magnetic_order": "none"}, "notes_on_the_results": {"notes": ["HSE06's levels were calculated at every k-point. A rough fit to them, from r²SCAN's bands, served only to choose the first of those k-points.", "The bands have a gap of 0.42 eV, against next to no gap or overlap in r²SCAN with spin–orbit coupling. HSE06 was made self-consistent on a thin k-mesh, which can widen a narrow gap by about 0.05 eV.", "Within 0.3 eV of their bottom, the conduction bands have minima at Γ (one valley).", "The sums count the calculated bands' states within 1.2 eV of the band edges, with BoltzTraP2's limit on the Fermi function's argument (fd._FD_XMAX) set to 60. For the second set, our script finds the mean squared velocity at each energy in bins of 0.005 meV, on up to eight randomly shifted k-meshes.", "BoltzTraP2 interpolated the bands from 245 k-points that symmetry leaves distinct, and misses further points near the edges by about 1 meV. As a check, the sums were repeated with those further points in the interpolation, with other random shifts. That changes the given tables of Seebeck coefficients and conductivities by 1% or less, with a coefficient's size taken as at least 86 μV/K and at most 500.", "If the real crystal has a gap, even HSE06 may leave it too narrow or closed, since the structure was relaxed without one, which can move the bonds that set it.", "The undoped crystal's own electrons and holes change the coefficient by 10 μV/K or more up to 10¹⁸ per cm³ at 600 K and up to 10¹⁹ at 900 K, and the second set's often at heavier doping and lower temperature too. Those values hang on the gap, and on giving electrons and holes the same relaxation time.", "A null Seebeck coefficient at one doping is where the Fermi level would lie over 0.5 eV beyond the gap, which wasn't calculated.", "The highest power factor is sought among the dopings of 10¹⁷ to 10²¹ per cm³ that give the coefficient the carriers' own sign, and leave the Fermi level within 0.5 eV of the gap. At 600 and 900 K it is still rising at one of those limits. At 600 and 900 K its coefficient is under 100 μV/K in size, so the carriers' own conduction of heat would leave a poor thermoelectric.", "The remaining notes are on the crystal's structure and ground state.", "Another structure of this formula, one from OQMD in space group Pc, lies 68 meV per atom below the crystal."]}, "run_times": {"this_property": ["r²SCAN single point, 2 runs (8 atoms): 8 s (48 k-points) and 40 s (450 k-points) on 4 vCPUs (Intel Xeon).", "r²SCAN single point with band energies, 3 runs (8 atoms, 224 k-points): from 33 s (bands at 337 k-points) to 1.7 min (bands at 1,045 k-points) on 4 vCPUs (Intel Xeon), summing to 3.0 min.", "r²SCAN+SOC single point with band energies, 7 runs (8 atoms, 252 k-points): from 15 s (bands at 5 k-points) to 32 s (bands at 119 k-points) on 16 vCPUs (AMD EPYC), summing to 2.7 min.", "Gaussian-process model of a hybrid's correction to the bands, 4 runs: 2 s each on 4 vCPUs (AMD EPYC), summing to 8 s.", "HSE06+SOC single point with band energies, 3 runs (8 atoms, 30 k-points, light settings): from 61 s (bands at 12 k-points) to 2.0 min (bands at 18 k-points) on 16 vCPUs (AMD EPYC), summing to 4.1 min.", "HSE06+SOC single point with band energies, 2 runs (8 atoms, 30 k-points, light settings): 21 min (bands at 141 k-points) and 41 min (bands at 140 k-points) on 16 vCPUs (Intel Xeon).", "BoltzTraP2, band interpolation and Boltzmann transport, 2 runs (8 atoms, 10 bands): 30 s (245 irreducible k-points) and 33 s (269 irreducible k-points) on 4 vCPUs (AMD EPYC).", "BoltzTraP2, band interpolation and search for valleys (8 atoms, 10 bands, 245 irreducible k-points): 16 s on 4 vCPUs (AMD EPYC).", "Together these used 19 vCPU-hours."]}}